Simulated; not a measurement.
{"formula": "NaNpPo2", "space_group": "R-3m", "property": "Bader charges", "method": {"name": "r²SCAN+rVV10, with Bader's analysis of the density", "program": "our DFT code", "known_error": "In our tests on over 100 crystals, our DFT code's and VASP's mean charges of an element differed by 0.01 e in the median, and by about 0.3 e at most, in perchlorates, where our DFT code's match a calculation with all the electrons."}, "notes": ["A Bader charge is not an oxidation state: in a salt it's usually smaller, and in an alloy it also counts how the atoms share the space.", "Our own script averages the atoms' charges, and gives any maximum of the density on a bond between two like atoms of a non-metal or metalloid to those atoms.", "The values leave out spin–orbit coupling.", "The remaining notes are on the crystal's structure and ground state.", "Three compounds that might be among its lowest competing phases, Np₅Po₃ (structure by analogy, space group P6_3/mcm, with 16 atoms in its primitive cell), Np₃Po₄ (structure by analogy, space group I-43d, with 14 atoms in its primitive cell) and Np₂Po₃ (structure by analogy, space group I-42d, with 40 atoms in its primitive cell), went uncalculated, so the energy above the hull may be too low.", "Nearly all the compounds of Po from which the hull is built are copies of like elements' compounds, so a missing competing phase is likelier than usual.", "A partly filled 5f shell has several states in r²SCAN, and a calculation can end in one that is up to 0.1 eV per atom above the lowest, with another gap and another ranking of the magnetic orders.", "The ground state's moments on neptunium are the spins alone, without the orbital moments that spin–orbit coupling brings. The real moments on neptunium, and their order, may be quite different, or they may vanish.", "The ground state leaves out spin–orbit coupling, which may narrow or close its gap.", "Without spin–orbit coupling, the gap in r²SCAN+rVV10 of a compound of Pb, Bi or Po can be far wider than the real one, as it is in PbTe and Bi₂Te₃.", "r²SCAN+rVV10 can choose the wrong magnetic order, or give one to a crystal that really has none."], "caution": "The crystal's structure or ground state is in some doubt; see the notes after the results.", "structure": {"cell": {"a": 4.631, "c": 22.58}, "sites": [["Na", "3a", 0, 0, 0], ["Np", "3b", 0, 0, 0.5], ["Po", "6c", 0, 0, 0.2479]], "relaxed_in": "r²SCAN+rVV10", "starting_structure": "a guess, made by putting other elements into another crystal's structure, with its cell estimated from like compounds, by learned potentials and a fit to DFT's volumes"}, "values": {"mean_charges_e": {"Na": 0.85, "Np": 1.59, "Po": -1.22}, "mean_basin_volumes_Å3": {"Na": 10.4, "Np": 25.1, "Po": 52.1}}, "ground_state": {"method": "r²SCAN+rVV10", "program": "our DFT code", "energy_above_hull_meV_per_atom": 0, "magnetic_order": "ferromagnetic", "kind_of_order_is_decided_in_this_method": false}, "notes_on_the_results": {"notes": ["The remaining notes are on the crystal's structure and ground state.", "The magnetic order is undecided, since the lowest states are too close to rank with confidence.", "The gap depends on the order: in r²SCAN+rVV10 and on the same k-points, another state, with opposed spins and no net moment, has a gap that is 0.39 eV wider."]}, "run_times": {"this_property": ["Our DFT code, r²SCAN+rVV10 single point with Bader charges (4 atoms, 2,048 k-points, spin-polarised): 61 s on 16 vCPUs (Intel Xeon)."]}}